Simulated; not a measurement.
{"material": "amorphous Ge₄₅Te₃₉Se₁₆", "family": "selector and phase-change alloys", "design": {"base": "Ge", "second": "Se", "second_percent": 16, "third": "Te", "third_percent": 39, "fourth": null, "fourth_percent": 0}, "nominal_atomic_percent": {"Ge": 45.0, "Se": 16.0, "Te": 39.0}, "method": "A learned potential (a NEP) cooled 6 melts of about 100 atoms (starting temperature 1200 K) at 0.7 to 2.1 K/ps, under 0.3 GPa, and another, PET-MAD, annealed them. r²SCAN+rVV10 then relaxed each glass's atoms and volume at 0 K. The melts were cooled under a load, which was chosen to bring six trial glasses near their measured densities. So fast a quench leaves more disorder than a real glass has, and the composition may really crystallise or unmix. The cells were relaxed in r²SCAN+rVV10 at one k-point, without spin, first by VASP and then more tightly by our DFT code, which moved a cell's atoms by up to 0.91 Å. The density, the neighbours, the spectrum and HSE06's levels are our DFT code's, of the cells as it left them. The moduli, the formation energy and any dielectric constant are VASP's, of the cells as VASP had left them. A cell counts as relaxed if no force is over 0.15 eV/Å. A learned potential proposes how the ions follow a strain or a field, and directions in which it slides are pinned. That can leave one cell's modulus a fifth too high. The moduli are Voigt's averages, an upper bound. Neighbours are counted within 0.4 Å of the sum of their covalent radii but not across four-membered rings, and their means are over the atoms. The mean bond length averages each kind of bond's median. The formation energy is from the elements' crystals and molecules, whose runs had their own cutoff and k-meshes, with no correction. The electrons' responses are plain r²SCAN's. The spectrum is our DFT code's, of independent electrons on a 2×2×2 mesh, with the empty bands raised by HSE06's shift. Tauc's line is fitted where α is 100,000 to 400,000 per cm. The index is at 1550 nm, from that spectrum alone. The index leaves out the defects' absorption, below the Tauc gap or under 0.25 eV in r²SCAN. A nearly gapless cell's index can be a fifth from the others'. The gap between a cell's HSE06 levels is left out where its gap at Γ in r²SCAN+rVV10 is under 0.25 eV, as such a cell may have a lower state with spin. In plain r²SCAN the mean gap of the cells whose HSE06 gaps are given is 0.52 eV at Γ, but 0.31 eV on the spectrum's mesh, so a gap at Γ can overstate a cell's band gap.", "check_against_measurements": {"summary": "Against measurements on chalcogenide films and glasses, this method's mean error, and its root-mean-square error in a change, were: density 3% low and 4% (32 cases, and 1 with no value); Young's modulus 14% low and 20% (32 cases); index 7% high and 11% (18 cases); dielectric constant κ 4% high and 24% (8 cases, and 2 with no value); Tauc gap 22% low and 29% (27 cases). Over amorphous materials of all sorts, they were 1% high and 2% for 50 bond lengths, and 1% high and 13% for 53 coordination numbers. Between like materials the Tauc gap did no better than predicting no change. There were too few cases to judge dielectric constant κ. No formation energy or thermal conductivity was compared. The check didn't have our DFT code's relaxation, spectra and levels, so the errors with those are untested.", "properties": {"density": {"bar": "met", "least_change_taken_as_resolved": "10%"}, "Young's modulus": {"bar": "missed, with an error in a change of 20%, against a bar of 13% and 44% for predicting no change", "least_change_taken_as_resolved": "22%"}, "refractive index": {"bar": "missed, with an error in a change of 11%, against a bar of 3.5% and 22% for predicting no change", "least_change_taken_as_resolved": "13%"}, "mean bond length": {"bar": "missed, with an error in a change of 2.7% among films, against a bar of 2% and 22% for predicting no change", "least_change_taken_as_resolved": "4%"}, "mean coordination number": {"bar": "missed, with an error in a change of 13% (15% among films), against a bar of 10% and 69% for predicting no change", "least_change_taken_as_resolved": "17%"}}, "failed": {"Tauc gap, between like materials": "an error in a change of 29%, against a bar of 9% and 24% for predicting no change"}}, "caution": "Some of these results are doubtful; see the notes after them.", "density_g_per_cm3": {"mean": 5.285, "standard_error": 0.047, "cells": 5}, "youngs_modulus_gpa": null, "refractive_index": {"mean": 4.26, "standard_error": 0.11, "cells": 5}, "static_dielectric_constant": {"mean": 23.803, "standard_error": 4.365, "cells": 2}, "tauc_gap_ev": {"mean": 0.482, "standard_error": 0.078, "cells": 5}, "mean_coordination": {"mean": 2.908, "standard_error": 0.014, "cells": 5}, "mean_bond_length_angstrom": {"mean": 2.628, "standard_error": 0.005, "cells": 5}, "formation_energy_ev_per_atom": {"mean": -0.003, "standard_error": 0.003, "cells": 5}, "reuss_lower_bound_on_youngs_modulus_gpa": null, "neighbours": {"Ge": {"Ge": {"number": 0.658, "median_distance_angstrom": 2.553}, "Se": {"number": 0.836, "median_distance_angstrom": 2.466}, "Te": {"number": 2.031, "median_distance_angstrom": 2.704}}, "Se": {"Ge": {"number": 2.35, "median_distance_angstrom": 2.466}}, "Te": {"Ge": {"number": 2.344, "median_distance_angstrom": 2.704}, "Te": {"number": 0.082, "median_distance_angstrom": 2.81}}}, "spectrum": {"note": "Near and below the gap it includes the defect states that so fast a quench leaves. There one cell's transition can dominate, and so coarse a mesh can exaggerate it. Points that those lowest transitions dominate are left out.", "photon_energy_ev": [1.0, 1.5, 2.0, 2.5, 3.0, 3.5], "epsilon_2": [6.887, 9.004, 11.205, 12.813, 13.983, 14.63]}, "each_cells_hse06_gap_between_levels_at_gamma_ev": [0.674, 0.411, 1.068, 0.848, null], "hse06_shift_of_the_spectrum_ev": 0.288, "each_cells_refractive_index": [4.416, 4.375, 3.86, 4.286, 4.439], "notes_on_the_results": {"why_null": "Values of youngs_modulus_gpa and reuss_lower_bound_on_youngs_modulus_gpa that aren't known to be sound are left out.", "remarks": ["2 of the 6 melts showed Bragg peaks at first, and ended amorphous only when cooled again, faster.", "1 of the 6 melts ended with crystallites or stacked layers, and is left out.", "Cell 2 gave no response to a field. As VASP had left it, its gap in r²SCAN is under 0.25 eV, which is too narrow for a finite field.", "HSE06's highest filled and lowest empty levels at Γ may be a defect's.", "HSE06's shift is how much further apart it puts the six levels on each side of the gap, on average, than r²SCAN does.", "Tauc's line is fitted to the cells' mean r²SCAN spectrum of independent electrons, raised by HSE06's shift, where α is 100,000 to 400,000 cm⁻¹.", "The cells that have a spectrum have a mean density of 5.285 g/cm³.", "These cells' mean spectrum absorbs at the index's wavelength (α is about 60,000 cm⁻¹), so that figure is the real part."]}, "run_times": ["melt and quench on a learned NEP in LAMMPS, and an anneal on PET-MAD-S 1.6, 6 runs (100 atoms): 744 to 961 s each on 4 vCPUs (Intel Xeon).", "r²SCAN+rVV10 relaxation in our DFT code, 5 runs (100 atoms): 87 to 251 s each on 8 vCPUs (AMD EPYC, Intel Xeon).", "r²SCAN optical spectrum and HSE06 levels in our DFT code, 5 runs (100 atoms): 123 to 339 s each on 16 vCPUs (AMD EPYC, Intel Xeon)."]}